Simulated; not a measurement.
{"formula": "GeSiON2", "space_group": "Cm", "property": "dielectric response", "method": {"name": "r²SCAN perturbation theory, at 0 K", "program": "dft", "known_error": "In our tests against measurements, in r²SCAN, electronic permittivities of main-group and closed-shell compounds were typically 4% too high (65 crystals), and static ones under 20 were 4% off (85, mostly measured at room temperature)."}, "notes": ["The indices and the reflectance, at normal incidence, hold well below the gap and above the vibrations, and the polarisability is by Clausius and Mossotti's relation. A single permittivity is a mean over directions, and the single index and the reflectance follow from the mean electronic permittivity. The principal indices are listed lowest first, and the birefringence is their spread.", "Tensors have x along a and y in the plane of a and b, and a Born tensor is that of the atom at its site's listed position, with a row for each direction of the field. An element's sites are numbered in the structure's order.", "The listed frequencies are harmonic, at Γ and transverse, with each degenerate set given once. Stability away from Γ wasn't calculated.", "The static permittivity is for a cell that keeps its shape, so it leaves out any part from a piezoelectric strain.", "The remaining notes are on the crystal's structure and ground state.", "The gap in r²SCAN is typically 20 to 30% too narrow, by our tests."], "structure": {"cell": {"a": 5.623, "b": 9.077, "c": 4.987, "beta": 90.49}, "sites": [["Ge", "4b", 0, 0.1781, 0], ["Si", "4b", 0.195, 0.3266, 0.4952], ["O", "2a", 0.1119, 0, 0.9485], ["O", "2a", 0.6585, 0, 0.4212], ["N", "4b", 0.2124, 0.2989, 0.8346], ["N", "4b", 0.4633, 0.2734, 0.354]], "relaxed_in": "r²SCAN", "starting_structure": "a calculated one from the Materials Project"}, "values": {"static_permittivity": 6.51, "electronic_permittivity": 3.51, "ionic_permittivity": 3.0, "refractive_index": 1.87, "principal_refractive_indices": [1.816, 1.882, 1.922], "birefringence": 0.107, "reflectance_below_the_gap": 0.092, "electronic_polarisability_Å3_per_formula_unit": 6.92, "static_permittivity_tensor": [[6.47, 0, 0.1], [0, 5.97, 0], [0.1, 0, 7.08]], "electronic_permittivity_tensor": [[3.54, 0, -0.02], [0, 3.3, 0], [-0.02, 0, 3.69]], "born_charges_e": [{"site": "Ge", "mean": 3.32, "tensor": [[3.31, 0.52, -0.01], [-0.3, 3.35, -0.02], [0.01, -0.08, 3.29]]}, {"site": "Si", "mean": 3.37, "tensor": [[3.25, 0.27, 0.04], [0.12, 3.27, -0.22], [0, 0.27, 3.58]]}, {"site": "O1", "mean": -1.94, "tensor": [[-1.29, 0, 0.02], [0, -3.35, 0], [-0.02, 0, -1.19]]}, {"site": "O2", "mean": -2.05, "tensor": [[-1.2, 0, -0.01], [0, -3.56, 0], [0.04, 0, -1.38]]}, {"site": "N1", "mean": -2.34, "tensor": [[-2.56, -0.51, -0.1], [-0.49, -1.59, 0.37], [-0.14, 0.22, -2.89]]}, {"site": "N2", "mean": -2.35, "tensor": [[-2.76, 0.6, 0.06], [0.5, -1.58, 0.32], [0.11, 0.25, -2.7]]}], "infrared_active_frequencies_cm-1": [156, 195, 210, 251, 261, 277, 281, 314, 356, 367, 445, 454, 499, 500, 576, 587, 697, 793, 804, 831, 852, 904, 922, 926, 957, 972, 1064], "permittivity_that_each_adds": [0.03, 0.1, 0.04, 0.07, 0.0, 0.26, 0.09, 0.01, 0.24, 0.07, 0.13, 0.25, 0.12, 0.05, 0.01, 0.01, 0.01, 0.19, 0.28, 0.43, 0.06, 0.05, 0.01, 0.22, 0.13, 0.09, 0.06], "other_optical_frequencies_cm-1": [], "highest_polar_longitudinal_frequency_cm-1": 1135}, "ground_state": {"method": "r²SCAN", "program": "dft", "energy_above_hull_meV_per_atom": 51, "magnetic_order": "none"}, "notes_on_the_results": {"notes": ["Of the 3.00 that the ions add to the mean permittivity, 0.43 comes from the vibration at 831 cm⁻¹ (kinetic energy 76% N and 21% Si), 0.28 from that at 804 cm⁻¹ (86% N) and 0.26 from that at 277 cm⁻¹ (39% O, 30% N, 20% Ge and 12% Si). The lowest vibration that adds 0.1 or more is at 195 cm⁻¹ (61% O, 15% Si and 15% N), and adds 0.10. The polar vibrations' mean frequency, weighted by what each adds and taken over inverse squares, is 424 cm⁻¹. That leaves out those under 195 cm⁻¹, which together add only 0.03.", "The lowest optical vibration's kinetic energy is 58% O, 23% N and 12% Ge, and the highest one's 66% O, 23% N and 12% Si."]}, "run_times": {"this_property": ["r²SCAN DFPT Γ-point phonons, permittivity and Born charges with their ground state (10 atoms, 72 k-points, further k-points of its own for the field's response): 46 s on 4 vCPUs (Intel Xeon 6975P-C)."]}}